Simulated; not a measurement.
{"formula": "Ba2Mn2As2O", "space_group": "C2/m", "property": "orbital make-up of the electronic states", "method": {"name": "r²SCAN, with Löwdin's projections of the states", "program": "our DFT code", "known_error": "In our tests on 61 crystals, our DFT code and VASP agreed within 0.05 eV on a centre and 1 point on a share nine times in ten, but another choice of orbitals often changes a share by 10 to 60% of itself, and typically moves a centre by 0.1 eV, or by 0.3 for an early metal's d and 0.7 for a metal's p."}, "notes": ["Our DFT code projects the states on free atoms' orbitals, made orthogonal by Löwdin's method, and our own script averages over energy, so counts and shares are approximate.", "A shell's centre is the mean energy of the middle 80% of its filled states, over all its element's atoms, and its marks are the means around their 10% and 90% points. Its count includes its share of the bonds, so a formally empty shell has one too.", "What a shell has below the lowest energy that is counted, as in the 2s bands of N, O and F, is left out, so its count can be short.", "Energies are from the valence-band top, and states are counted down to −12 eV, or −17 for Ba 5p and As 4s. A shell may have gaps between its marks, so its centre is a mean and needn't be a level. Weight in a distant band can pull a mark far out, and the centre too.", "The shares of the highest filled and the lowest empty state are means over any states that are degenerate with them. Those within 0.3 eV can differ, since a flatter band nearby can outweigh that state.", "The rest of the states lies in shells that aren't named, such as most elements' outer s, or in no orbital, as between the atoms. Most metals' empty p shells aren't projected on, so their neighbours' counts and shares take in part of that weight.", "The empty d shell of Ba is projected on for the shares, and not for the counts.", "The d shell of Ba is wide enough to take in part of the neighbours' states, so its weight in the filled states can be too high.", "These states are calculated without spin–orbit coupling, which would split Ba 5p.", "The remaining notes are on the crystal's structure and ground state.", "r²SCAN can choose the wrong magnetic order, or give one to a crystal that really has none."], "caution": "The crystal's structure or ground state is in some doubt; see the notes after the results.", "structure": {"cell": {"a": 12.037, "b": 4.199, "c": 7.53, "beta": 121.79}, "sites": [["Ba", "4i", 0.4509, 0, 0.7035], ["Mn", "4i", 0.1865, 0, 0.0678], ["As", "4i", 0.1895, 0, 0.7304], ["O", "2a", 0, 0, 0]], "relaxed_in": "r²SCAN", "starting_structure": "a calculated one from the Materials Project"}, "values": {"filled_shells": {"Ba 5p": {"electrons_per_atom": 6.0, "centre_eV": -13.46, "lower_mark_eV": -13.8, "upper_mark_eV": -12.8}, "Mn 3d": {"electrons_per_atom": 5.5, "centre_eV": -2.8, "lower_mark_eV": -4.4, "upper_mark_eV": -0.9}, "As 4s": {"electrons_per_atom": 1.8, "centre_eV": -10.24, "lower_mark_eV": -11.1, "upper_mark_eV": -8.2}, "As 4p": {"electrons_per_atom": 4.6, "centre_eV": -2.12, "lower_mark_eV": -3.8, "upper_mark_eV": -0.6}, "O 2p": {"electrons_per_atom": 5.2, "centre_eV": -4.21, "lower_mark_eV": -5.5, "upper_mark_eV": -2.1}}, "shares_within_0.3_eV_of_the_valence_band_top_percent": {"As 4p": 49, "Mn 3d": 34, "Ba 5d": 9, "O 2p": 3, "the rest": 5}, "shares_within_0.3_eV_of_the_conduction_band_bottom_percent": {"Ba 5d": 51, "Mn 3d": 34, "As 4p": 5, "O 2p": 1, "As 4s": 1, "the rest": 9}, "shares_of_the_highest_filled_state_percent": {"As 4p": 55, "Mn 3d": 35, "Ba 5d": 5, "O 2p": 1, "the rest": 4}, "shares_of_the_lowest_empty_state_percent": {"Ba 5d": 70, "Mn 3d": 14, "As 4p": 6, "O 2p": 1, "the rest": 8}}, "ground_state": {"method": "r²SCAN", "program": "our DFT code", "energy_above_hull_meV_per_atom": 0, "magnetic_order": "antiferromagnetic"}, "notes_on_the_results": {"notes": ["The highest energy at which Ba 5p holds most of the states is −13.09 eV, and the next band begins 2.10 eV above that.", "The remaining notes are on the crystal's structure and ground state.", "Without a U, the gap in r²SCAN of a compound with moments on an open d shell can be several times too narrow."]}, "run_times": {"this_property": ["Our DFT code, r²SCAN single point with density of states, 2 runs (7 atoms, 7×7×7 k-mesh, 15×15×15 k-mesh for the density of states, spin-polarised): 2.0 min each on 16 vCPUs (AMD EPYC).", "Of these, the runs added for the analysis of the shells used 32 vCPU-minutes.", "Of these, the runs added for the analysis of the band edges used 31 vCPU-minutes."]}}